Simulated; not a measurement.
{"material": "amorphous Ge₃₇Te₆₃", "nominal_atomic_percent": {"Ge": 37.0, "Te": 63.0}, "how_its_cells_were_made": "A learned potential (a NEP) cooled 6 melts of about 100 atoms (starting temperature 1200 K) at 0.7 to 2.1 K/ps, under 0.3 GPa, and another, PET-MAD, annealed them. VASP, in r²SCAN+rVV10 without spin, then relaxed each glass's atoms and volume at 0 K. The melts were cooled under a load, which was chosen to bring six trial glasses near their measured densities. So fast a quench leaves more disorder than a real glass has, and the composition may really crystallise or unmix.", "cell": "Number 1 of 6. One cell's values scatter about the glass's.", "atoms_in_the_cell": {"Ge": 37, "Te": 63}, "structure": {"method": "A learned potential's quench, last relaxed in r²SCAN+rVV10 by our DFT code.", "cubic_cell_side_angstrom": 14.944, "positions_angstrom": {"Ge": [[4.11, 13.62, 5.88], [1.99, 7.26, 9.1], [1.17, 8.39, 3.39], [12.26, 4.31, 2.23], [10.46, 3.46, 5.65], [8.14, 1.03, 13.76], [14.87, 3.04, 12.1], [7.31, 9.87, 5.65], [10.16, 11.48, 8.01], [11.03, 11.73, 11.29], [12.65, 0.66, 12.44], [5.59, 5.99, 9.75], [5.43, 2.47, 2.88], [3.11, 0.37, 8.63], [9.63, 6.98, 5.53], [2.72, 12.8, 11.71], [14.16, 11.47, 4.36], [2.62, 10.31, 11.54], [10.47, 5.77, 9.37], [7.78, 9.42, 9.78], [3.71, 5.55, 2.24], [2.86, 9.52, 0.41], [11.05, 12.15, 14.7], [13.55, 0.53, 3.54], [6.04, 12.08, 13.6], [8.29, 3.91, 12.15], [3.08, 2.66, 9.67], [11.89, 6.53, 11.46], [0.02, 5.7, 9.23], [7.52, 10.56, 0.59], [9.2, 14.81, 6.39], [12.23, 7.78, 2.6], [0.98, 3.1, 2.22], [5.52, 7.49, 7.69], [5.25, 3.96, 14.41], [10.99, 8.79, 13.92], [8.68, 2.24, 8.98]], "Te": [[8.99, 1.54, 4.35], [13.43, 1.86, 5.75], [5.11, 13.73, 11.65], [12.31, 13.17, 3.58], [0.94, 3.4, 8.31], [12.4, 9.18, 11.69], [9.88, 5.0, 3.45], [4.98, 8.25, 14.28], [8.87, 3.37, 14.67], [1.52, 9.8, 9.22], [10.49, 3.4, 10.82], [11.69, 1.66, 2.02], [6.22, 5.0, 1.9], [12.85, 9.17, 4.97], [1.11, 9.38, 13.35], [8.55, 8.2, 1.54], [0.38, 8.14, 5.88], [6.84, 7.1, 5.38], [3.09, 3.64, 3.94], [10.23, 14.51, 12.92], [3.45, 6.53, 11.12], [13.29, 13.38, 0.6], [5.24, 9.83, 12.06], [9.12, 12.58, 1.6], [2.47, 0.71, 6.11], [1.78, 13.46, 14.06], [8.55, 4.44, 7.36], [13.86, 13.3, 12.72], [3.16, 6.7, 6.83], [5.67, 10.88, 3.63], [0.73, 10.78, 2.34], [10.78, 0.75, 8.17], [12.55, 9.81, 0.8], [9.16, 12.31, 5.75], [13.64, 1.75, 10.19], [6.69, 1.86, 11.72], [6.87, 14.6, 0.67], [10.84, 6.21, 13.9], [14.62, 5.7, 11.85], [14.16, 4.11, 4.24], [4.5, 1.49, 0.51], [5.37, 3.58, 8.72], [9.56, 9.22, 3.88], [1.03, 0.41, 2.65], [8.86, 10.13, 13.19], [2.5, 2.46, 12.21], [2.71, 4.99, 14.87], [5.33, 13.91, 8.27], [12.45, 12.14, 8.89], [2.87, 11.36, 5.57], [9.84, 8.89, 7.96], [6.9, 1.07, 6.45], [3.91, 12.1, 0.37], [1.31, 13.74, 9.74], [5.59, 10.04, 8.17], [3.75, 7.93, 3.3], [8.51, 12.09, 9.96], [13.59, 2.34, 14.27], [7.5, 6.35, 11.56], [6.02, 13.61, 4.09], [12.74, 5.68, 7.86], [14.73, 6.68, 2.02], [0.41, 12.3, 6.5]]}}, "density": {"method": "The volume that VASP's r²SCAN+rVV10 gave after the learned potential's quench.", "known_error": "It was about 4% under the measured density in 32 chalcogenide glasses and films.", "g_per_cm3": 5.34}, "thermal_conductivity": {"method": "Calculated by the harmonic theory of Allen and Feldman, in r²SCAN+rVV10 without spin, by our plane-wave PAW DFT code. That relaxed the cell's atoms again at its volume, to 0.003 eV/Å, and found its force constants by perturbation theory, at 300 eV and Γ. They were interpolated to 4×4×4 wavevectors, with the long-ranged forces of the Born charges. A mode's diffusivity sums its couplings to the others by the heat flux, and we gave that sum's delta function a Gaussian's standard deviation of 0.29 meV, which is four spacings of the lower half of the modes. The modes have Bose–Einstein statistics, and the structure is frozen at every temperature. Anharmonicity, the long free paths of sound waves, any electrons' heat and a film's interfaces are left out.", "known_error": "It usually reads low, and it failed its check on changes. For about 35 chalcogenide glasses and films at room temperature, it gave a median of about 0.75 of the measured value, and 0.6 to 1.15 for eight in ten. Most bulk selenides read about 0.7, as did Ge₂Sb₂Te₅, the best-measured film, while one laboratory's films and two Te-rich glasses mostly read high. It followed the changes among bulk Ge–Ga–Se glasses, but among like tellurides it did worse than assuming none. Other temperatures are unchecked, and many such glasses soften or crystallise below 600 K.", "at_300_k_w_per_m_k": 0.132, "along_x_y_and_z_at_300_k_w_per_m_k": [0.142, 0.142, 0.111], "by_temperature_w_per_m_k": {"100 K": 0.124, "150 K": 0.128, "200 K": 0.13, "250 K": 0.131, "300 K": 0.132, "400 K": 0.132, "500 K": 0.132, "600 K": 0.132}}, "dielectric_response": {"method": "Perturbation theory in r²SCAN+rVV10 by our DFT code, on one shifted k-point, with the ions' part from the harmonic modes at Γ. One soft mode can dominate that part in a cell.", "known_error": "These weren't checked against measurements, and defect levels in a quenched cell's gap can inflate them. In 99 chalcogenide cells the electronic constant was a median 6% above that of a method in VASP, and the static one 9%. In this cell, the program warned that the k-points may be too few for this response.", "electronic_dielectric_constant": 18.0, "static_dielectric_constant": 28.4, "mean_born_charges_e": {"Ge": 2.12, "Te": -1.24}}, "notes_on_the_results": {"remarks": ["2 of the 6 melts showed Bragg peaks at first, and ended amorphous only when cooled again, faster."]}, "run_times": ["r²SCAN+rVV10 relaxation, perturbation theory with a field and Allen–Feldman sums in our DFT code (100 atoms): 2,910 s on 16 vCPUs (AMD EPYC)."]}